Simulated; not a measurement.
{"material": "amorphous SiO₂/largely crystalline HfO₂ with an oxide layer of 75% Tl and 25% La", "family": "dipole layers between amorphous silica and largely crystalline hafnia", "design": {"dopant": "Tl", "codopant": "La", "share": 25}, "added_cations_1e14_per_cm2": {"La": 1.81, "Tl": 5.44}, "method": "Learned potentials made this structure. NEP89 quenched the two films, and PET-MAD relaxed them, and then, with every mass set to 25 u, melted the middle of the stack at 5000 K, held it at 3200 K for 4.5 ps, cooled it to 1400 K in 9 ps and then to 100 K, and relaxed it. r²SCAN at 500 eV (PAW, Γ point, dipole correction) then relaxed it for up to 12 steps, towards 0.12 eV/Å. Atoms tagged 0 stayed where the potentials put them, and those tagged 2 moved as one body. The undoped stacks' and crystalline oxides' values were calculated beforehand in the DFT code, with the same PAW files. A threshold shift is the vacuum step of a blank, which is the same stack with a layer of HfO₂, less this stack's.", "check_against_measurements": "This method missed its check: for six elements, differences between mean shifts were 0.32 V off, where 0.25 was allowed and predicting no change gives 0.44. That supports a large change's direction, and not its size. The other quantities are unchecked. No measured shift was compared for Tl.", "limits": "There is no silicon channel, gate metal or fixed charge, and the layer was put at the interface by hand. The potentials have no explicit long-range electrostatics. PET-MAD's energies favour large dipoles more than r²SCAN's do, so it probably exaggerates differences between layers. The slab's free faces can set its gap. The melt's height is fixed by an assumed volume for each oxide, which the added thickness mostly repeats.", "note": "This is one small glass. Its step scatters from glass to glass by 0.6 to 1.2 V, depending on the layer, so only the mean of many is a prediction. A state's shares are as the DFT code divides it among the atoms, and another division would give other shares.", "zero_of_the_shifts": "The blank only adds HfO₂ to HfO₂, which should shift nothing, yet its vacuum step lies 0.26 ± 0.05 V from that of the stack with no layer, for an unknown cause. So the zero of these shifts is unsure by about that much, and those from the blank were mostly more negative than the measured ones.", "threshold_shift_of_all_cells_V": {"mean": -1.09, "standard_error": 0.087, "cells": 125, "mean_from_the_stack_with_no_layer": -0.82}, "r2SCAN": {"vacuum_step_hafnia_less_silica_eV": -0.564, "slab_gap_eV": 3.541, "highest_filled_state_shares": {"O": 0.62, "Si": 0.01, "Hf": 0.03, "Tl": 0.34, "La": 0.0}, "lowest_empty_state_shares": {"O": 0.33, "Si": 0.01, "Hf": 0.04, "Tl": 0.61, "La": 0.02}, "threshold_shift_V": -0.412, "largest_force_left_eV_per_angstrom": 0.08, "dopants": {"La": {"effective_coordination_number": 5.17, "oxygen_bond_angstrom": 2.429, "share_of_its_oxygens_on_Si": 0.38, "share_of_its_oxygens_on_Hf": 0.77}, "Tl": {"effective_coordination_number": 2.54, "oxygen_bond_angstrom": 2.555, "share_of_its_oxygens_on_Si": 0.47, "share_of_its_oxygens_on_Hf": 0.59}}, "Si_O_Si_bridges": 44, "oxygens_on_one_Si": 8, "O_O_bonds": 0}, "structure_from_the_learned_potentials": {"cell_angstrom": [10.5, 10.5, 29.0], "elements": "O O O O O O Si O Si Si Si O O O O O Si Si Si O O O O O O Si Si Si O O O Si O O O O Si O O O O Si O O O O Si Si O O Si Si O O Si O O O O O Si Si Si Si O O O Si O O O Si O O Hf O O Hf O Hf O O O Hf O Hf O O O O Hf O Hf Hf Hf Hf O O O O O O Hf O O O Hf O Hf O O O O Hf O O Hf Hf O O O Hf O O Hf O Hf O O O Hf Hf O O O Hf Hf O O O O Hf O O O Tl O O O Tl La La Tl Tl O Tl O Tl", "tags": "10111001101101000101001001100010000101111001000010001111001111100101010121112212222122111221211121121122211112112222121221122112211122122111222111111111111111", "positions_angstrom": [[7.887, 2.698, 9.513], [5.072, 6.774, 6.309], [5.692, 5.936, 9.703], [7.85, 4.448, 11.449], [1.382, 8.271, 11.712], [7.881, 7.636, 5.972], [1.552, 8.604, 6.314], [5.844, 8.387, 10.716], [4.127, 5.554, 9.639], [4.148, 9.952, 6.147], [8.339, 0.214, 11.488], [3.386, 6.74, 10.476], [2.979, 3.093, 6.216], [3.583, 2.194, 12.199], [3.766, 5.393, 8.039], [9.77, 1.144, 8.404], [4.413, 2.364, 6.448], [5.778, 9.151, 12.146], [8.202, 1.289, 8.808], [3.879, 4.131, 10.406], [1.189, 4.68, 7.798], [5.832, 3.13, 6.14], [1.871, 0.291, 11.98], [2.469, 7.542, 7.179], [9.342, 5.638, 5.251], [1.865, 6.811, 11.094], [3.43, 0.661, 11.686], [9.357, 4.074, 5.698], [6.7, 7.83, 8.164], [0.802, 9.751, 7.178], [1.063, 6.626, 9.686], [0.252, 5.694, 8.659], [4.373, 0.968, 5.6], [9.897, 6.681, 7.659], [2.63, 5.498, 5.716], [7.993, 6.906, 10.225], [3.447, 0.871, 8.601], [8.348, 1.81, 11.876], [0.716, 9.866, 9.754], [5.921, 2.647, 11.244], [9.459, 6.265, 12.232], [7.42, 2.819, 6.42], [1.883, 1.278, 8.418], [4.85, 4.42, 12.933], [0.444, 3.66, 5.61], [4.423, 2.023, 8.036], [1.805, 4.212, 6.341], [0.62, 0.262, 8.417], [7.15, 10.018, 12.293], [3.784, 10.035, 7.74], [9.432, 7.019, 6.118], [6.34, 7.835, 6.586], [4.466, 10.112, 12.354], [9.73, 4.968, 9.734], [6.537, 7.315, 9.691], [1.665, 5.797, 12.305], [8.34, 2.939, 5.012], [7.462, 1.465, 7.353], [3.793, 6.495, 18.251], [3.767, 0.572, 10.126], [4.58, 3.44, 11.739], [8.818, 5.691, 10.916], [0.138, 7.317, 17.827], [3.541, 6.37, 6.764], [8.438, 3.956, 7.096], [7.93, 0.106, 9.89], [2.795, 9.296, 5.442], [7.481, 2.939, 11.043], [5.598, 9.187, 6.022], [9.782, 10.075, 11.873], [0.24, 7.899, 5.575], [0.794, 9.733, 11.352], [7.856, 3.062, 21.97], [4.244, 3.138, 18.395], [2.537, 6.363, 19.863], [0.943, 7.396, 19.267], [7.855, 10.063, 21.971], [4.017, 1.308, 22.468], [3.968, 4.861, 20.383], [1.352, 6.557, 23.563], [7.899, 1.31, 23.928], [10.384, 6.559, 22.169], [10.383, 3.059, 22.171], [8.286, 3.102, 19.814], [2.646, 4.808, 23.939], [1.352, 3.057, 23.563], [7.54, 3.108, 15.531], [5.509, 8.418, 16.648], [9.121, 1.263, 20.347], [7.899, 4.809, 23.926], [6.606, 3.056, 23.557], [3.597, 8.209, 20.26], [9.269, 4.808, 22.455], [2.69, 3.036, 19.831], [5.223, 5.022, 18.591], [7.92, 10.187, 19.723], [0.206, 1.308, 23.983], [1.472, 1.686, 19.174], [7.622, 10.481, 15.299], [5.46, 1.307, 23.988], [3.63, 10.047, 18.145], [6.214, 5.136, 16.862], [1.352, 10.056, 23.563], [0.205, 4.809, 23.985], [2.606, 6.561, 21.981], [5.968, 9.84, 19.383], [8.168, 4.71, 16.564], [9.238, 4.835, 20.378], [4.985, 1.079, 18.604], [10.382, 10.057, 22.172], [9.492, 5.067, 15.204], [3.907, 1.357, 20.358], [5.13, 10.057, 22.176], [6.606, 6.556, 23.556], [2.647, 1.311, 23.94], [5.459, 8.306, 23.988], [6.747, 8.746, 15.208], [9.269, 1.308, 22.456], [0.478, 9.155, 14.708], [2.604, 3.062, 21.98], [7.857, 6.561, 21.97], [8.068, 6.465, 19.815], [8.346, 10.228, 17.815], [2.647, 8.31, 23.937], [4.019, 8.307, 22.466], [8.766, 8.364, 20.255], [9.614, 9.75, 16.003], [5.459, 4.807, 23.988], [7.898, 8.309, 23.925], [6.246, 6.97, 19.164], [4.84, 8.339, 18.541], [7.722, 1.511, 16.811], [0.205, 8.306, 23.985], [5.13, 3.057, 22.176], [9.727, 1.229, 16.091], [6.606, 10.056, 23.558], [9.27, 8.307, 22.455], [0.127, 8.943, 17.565], [8.769, 3.28, 17.846], [8.528, 7.966, 15.402], [5.131, 6.556, 22.174], [4.017, 4.807, 22.467], [2.604, 10.064, 21.981], [6.87, 4.568, 19.617], [6.941, 1.705, 19.018], [4.728, 3.144, 15.404], [0.903, 6.612, 16.601], [9.158, 6.513, 18.046], [5.798, 8.248, 13.48], [2.798, 9.466, 15.435], [0.066, 6.862, 14.171], [1.765, 10.042, 19.62], [1.279, 4.172, 16.844], [6.705, 5.6, 13.688], [5.698, 1.238, 16.748], [9.881, 2.674, 14.222], [1.63, 4.655, 19.251], [1.092, 3.576, 11.484]]}, "structure_after_r2SCAN": {"cell_angstrom": [10.5, 10.5, 29.0], "elements": "O O O O O O Si O Si Si Si O O O O O Si Si Si O O O O O O Si Si Si O O O Si O O O O Si O O O O Si O O O O Si Si O O Si Si O O Si O O O O O Si Si Si Si O O O Si O O O Si O O Hf O O Hf O Hf O O O Hf O Hf O O O O Hf O Hf Hf Hf Hf O O O O O O Hf O O O Hf O Hf O O O O Hf O O Hf Hf O O O Hf O O Hf O Hf O O O Hf Hf O O O Hf Hf O O O O Hf O O O Tl O O O Tl La La Tl Tl O Tl O Tl", "tags": "10111001101101000101001001100010000101111001000010001111001111100101010121112212222122111221211121121122211112112222121221122112211122122111222111111111111111", "positions_angstrom": [[7.849, 2.679, 9.53], [5.072, 6.774, 6.309], [5.758, 5.88, 9.663], [7.922, 4.421, 11.481], [1.464, 8.18, 11.65], [7.881, 7.636, 5.972], [1.552, 8.604, 6.314], [5.898, 8.351, 10.695], [4.195, 5.49, 9.622], [4.148, 9.952, 6.147], [8.414, 0.17, 11.471], [3.453, 6.678, 10.441], [2.979, 3.093, 6.216], [3.626, 2.125, 12.188], [3.766, 5.393, 8.039], [9.77, 1.144, 8.404], [4.413, 2.364, 6.448], [5.877, 9.08, 12.148], [8.202, 1.289, 8.808], [3.972, 4.041, 10.348], [1.189, 4.68, 7.798], [5.832, 3.13, 6.14], [1.947, 0.185, 11.977], [2.469, 7.542, 7.179], [9.342, 5.638, 5.251], [1.918, 6.736, 11.005], [3.5, 0.584, 11.686], [9.357, 4.074, 5.698], [6.7, 7.83, 8.164], [0.802, 9.751, 7.178], [1.112, 6.652, 9.6], [0.252, 5.694, 8.659], [4.373, 0.968, 5.6], [9.897, 6.681, 7.659], [2.63, 5.498, 5.716], [8.038, 6.865, 10.216], [3.447, 0.871, 8.601], [8.452, 1.769, 11.851], [0.75, 9.855, 9.744], [5.997, 2.635, 11.402], [9.548, 6.273, 12.227], [7.42, 2.819, 6.42], [1.883, 1.278, 8.418], [4.727, 4.469, 12.898], [0.444, 3.66, 5.61], [4.423, 2.023, 8.036], [1.805, 4.212, 6.341], [0.62, 0.262, 8.417], [7.223, 9.986, 12.281], [3.784, 10.035, 7.74], [9.432, 7.019, 6.118], [6.34, 7.835, 6.586], [4.554, 10.039, 12.343], [9.775, 4.957, 9.748], [6.584, 7.272, 9.683], [1.709, 5.603, 12.104], [8.34, 2.939, 5.012], [7.462, 1.465, 7.353], [4.349, 5.935, 18.176], [3.8, 0.546, 10.114], [4.593, 3.404, 11.755], [8.868, 5.675, 10.95], [0.675, 6.766, 17.753], [3.541, 6.37, 6.764], [8.438, 3.956, 7.096], [7.977, 0.082, 9.876], [2.795, 9.296, 5.442], [7.541, 2.913, 11.09], [5.598, 9.187, 6.022], [9.849, 10.004, 11.863], [0.24, 7.899, 5.575], [0.861, 9.645, 11.336], [8.42, 2.493, 21.9], [4.801, 2.572, 18.314], [3.098, 5.802, 19.792], [1.514, 6.836, 19.175], [8.419, 9.494, 21.901], [4.581, 0.739, 22.398], [4.532, 4.299, 20.311], [1.916, 5.988, 23.493], [8.463, 0.741, 23.858], [10.948, 5.99, 22.099], [10.947, 2.49, 22.101], [8.861, 2.538, 19.745], [3.21, 4.239, 23.869], [1.916, 2.488, 23.493], [8.048, 2.562, 15.483], [6.051, 7.883, 16.557], [9.684, 0.695, 20.279], [8.463, 4.24, 23.856], [7.17, 2.488, 23.487], [4.162, 7.642, 20.188], [9.833, 4.239, 22.385], [3.246, 2.474, 19.752], [5.775, 4.462, 18.538], [8.486, 9.622, 19.668], [0.77, 0.738, 23.913], [2.025, 1.118, 19.135], [8.112, 10.004, 15.244], [6.024, 0.738, 23.919], [4.194, 9.478, 18.084], [6.709, 4.553, 16.783], [1.916, 9.488, 23.493], [0.769, 4.24, 23.915], [3.17, 5.992, 21.912], [6.538, 9.264, 19.308], [8.673, 4.163, 16.513], [9.802, 4.27, 20.306], [5.549, 0.504, 18.561], [10.946, 9.488, 22.102], [9.921, 4.548, 15.105], [4.466, 0.797, 20.29], [5.694, 9.488, 22.106], [7.17, 5.987, 23.486], [3.211, 0.742, 23.87], [6.023, 7.737, 23.918], [7.185, 8.317, 15.081], [9.833, 0.739, 22.386], [0.957, 8.644, 14.652], [3.168, 2.493, 21.91], [8.421, 5.992, 21.9], [8.624, 5.9, 19.754], [8.898, 9.698, 17.757], [3.211, 7.741, 23.867], [4.582, 7.738, 22.396], [9.333, 7.8, 20.179], [10.087, 9.207, 15.949], [6.023, 4.238, 23.918], [8.462, 7.74, 23.855], [6.805, 6.396, 19.081], [5.401, 7.773, 18.465], [8.278, 0.99, 16.776], [0.769, 7.737, 23.915], [5.694, 2.488, 22.106], [10.236, 0.697, 15.991], [7.17, 9.487, 23.488], [9.834, 7.738, 22.385], [0.627, 8.382, 17.491], [9.326, 2.726, 17.774], [8.962, 7.506, 15.302], [5.695, 5.988, 22.104], [4.581, 4.238, 22.397], [3.168, 9.494, 21.911], [7.445, 4.004, 19.526], [7.496, 1.149, 18.969], [5.382, 2.484, 15.36], [1.417, 6.063, 16.513], [9.703, 5.949, 17.979], [5.97, 8.107, 13.425], [3.258, 9.11, 15.324], [0.426, 6.401, 14.111], [2.347, 9.469, 19.563], [1.886, 3.682, 16.718], [6.571, 5.379, 13.842], [6.237, 0.68, 16.701], [10.372, 2.146, 14.147], [2.21, 4.095, 19.156], [1.122, 3.359, 11.23]]}, "run_times": ["melt and quench of 2 cells with the learned potential PET-MAD, 64 runs (158 atoms): 2,806 to 4,915 s each on 4 vCPUs (AMD EPYC, Intel Xeon).", "r²SCAN relaxation, 125 runs (158 atoms): 82 to 870 s each on 16 vCPUs (AMD EPYC, Intel Xeon).", "HSE06 single point, 4 runs (158 atoms): 416 to 994 s each on 16 vCPUs (AMD EPYC, Intel Xeon)."]}